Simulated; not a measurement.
{"material": "amorphous Sn₇₇Ge₂₃ oxide", "nominal_atomic_percent": {"Ge": 7.67, "O": 66.67, "Sn": 25.67}, "how_its_cells_were_made": "The learned potential PET-MAD-S 1.6 cooled 6 melts of about 102 atoms (starting temperature 3400 to 3600 K) at 74 to 80 K/ps, with its pressure corrected to DFT's, to 45% of their starting temperature, and then to 300 K in a few ps. VASP, in r²SCAN+rVV10 without spin, then relaxed each glass's atoms and volume at 0 K. Springs kept the hot anions from pairing. So fast a quench leaves more disorder than a real glass has, and the composition may really crystallise or unmix.", "cells": 6, "density": {"method": "The volume that VASP's r²SCAN+rVV10 gave after the learned potential's quench.", "known_error": "It was 4% from the measured density (root mean square) in 45 oxide glasses and dense films.", "g_per_cm3": 6.1}, "thermal_conductivity": {"method": "Calculated by the harmonic theory of Allen and Feldman, in r²SCAN+rVV10 without spin, by our plane-wave PAW DFT code. That relaxed each cell's atoms again at its volume, to 0.003 eV/Å, and found its force constants by perturbation theory, at 500 eV and Γ. They were interpolated to 4×4×4 wavevectors, with the long-ranged forces of the Born charges. A mode's diffusivity sums its couplings to the others by the heat flux, and we gave that sum's delta function a Gaussian's standard deviation of 1.1 meV, which is four spacings of the lower half of the modes. The modes have Bose–Einstein statistics, and the structure is frozen at every temperature. Anharmonicity, the long free paths of sound waves, any electrons' heat and a film's interfaces are left out.", "known_error": "It usually reads low, and it failed its check on films. For about 55 bulk oxide glasses at room temperature, it gave a median 0.8 of the measured value, and 0.65 to 1.1 for eight in ten. About a quarter of those were measured as diffusivities, which we multiplied by our own heat capacities. For 19 oxide and nitride films the median was 0.8 too, but that range was 0.5 to 1.6, and it predicted the changes between one laboratory's films no better than assuming none. In–Zn and In–Ga–Zn oxides read 0.45 to 0.75, and no oxide of Hf or Zr could be checked. Other temperatures are nearly unchecked, and the cold values can be much lower still, as Si₃N₄'s was at 100 K.", "numerical_tests": "In tests on three to fourteen oxide cells each, other k-points, a higher cutoff or HSE06 moved the value at 300 K by under 2%. Twice the atoms moved Al₂O₃'s by 2%, and SiO₂'s by −1 ± 8%. VASP's force constants, with our own sum, agreed within 3% in two cells.", "at_300_k_w_per_m_k": 0.751, "its_standard_error_over_the_cells": 0.02, "by_cell_at_300_k_w_per_m_k": {"1": 0.784, "2": 0.756, "3": 0.666, "4": 0.727, "5": 0.752, "6": 0.825}, "thermal_diffusivity_at_300_k_mm2_per_s": 0.311, "by_temperature_w_per_m_k": {"100 K": 0.41, "150 K": 0.546, "200 K": 0.639, "250 K": 0.705, "300 K": 0.751, "400 K": 0.81, "500 K": 0.842, "600 K": 0.861}}, "minimum_thermal_conductivity": {"method": "Cahill and Pohl's formula, for comparison, with the speeds of sound from Voigt's averages of VASP's r²SCAN+rVV10 elastic constants. For those a learned potential proposed how the ions follow a strain.", "known_error": "For about 75 oxides and nitrides, the value at 300 K was a median 1.0 times the measured one, and 0.7 to 1.6 for eight in ten. Such cells' Young's moduli average about a fifth under the measured ones, so the speeds are probably a tenth low.", "longitudinal_and_transverse_speeds_km_per_s": [5.08, 2.64], "at_300_k_w_per_m_k": 0.94, "at_high_temperature_w_per_m_k": 1.1}, "thermodynamics": {"method": "Our harmonic sums over the same r²SCAN+rVV10 modes of our DFT code, at constant volume.", "known_error": "They weren't checked against measurements. They leave out anharmonicity, expansion, the glass transition and the configurational entropy.", "heat_capacity_j_per_g_k": {"100 K": 0.164, "150 K": 0.245, "200 K": 0.309, "250 K": 0.359, "300 K": 0.395, "400 K": 0.444, "500 K": 0.472, "600 K": 0.489}, "vibrational_entropy_at_300_k_j_per_k_and_mole_of_atoms": 19.4, "zero_point_energy_mev_per_atom": 71.2}, "vibrations": {"method": "Our sums over the same harmonic r²SCAN+rVV10 modes and Allen–Feldman diffusivities of our DFT code, with the cells pooled. A participation ratio is 1 where all atoms share a mode's energy equally.", "known_error": "They weren't checked against measurements. In four cells of various glasses, VASP's wavenumbers agreed within about 5 cm⁻¹ (root mean square). So small a cell describes the lowest band poorly, and overstates a localised mode's participation ratio.", "columns": ["per cent of the modes", "their mean diffusivity in mm²/s", "per cent of the conductivity at 300 K", "their mean participation ratio at Γ", "per cent of the infrared intensity at Γ, by the Born charges of every cell"], "by_wavenumber_per_cm": {"0 to 50": [1.7, 0.85, 6.1, 0.17, 0.3], "50 to 100": [6.7, 0.533, 15.3, 0.28, 1.0], "100 to 150": [9.5, 0.431, 17.3, 0.31, 1.9], "150 to 200": [9.5, 0.382, 14.8, 0.37, 4.0], "200 to 250": [9.2, 0.31, 11.3, 0.4, 5.9], "250 to 300": [8.1, 0.256, 7.8, 0.4, 7.6], "300 to 350": [6.6, 0.223, 5.3, 0.34, 8.3], "350 to 400": [5.2, 0.186, 3.2, 0.28, 6.5], "400 to 450": [5.5, 0.184, 3.1, 0.25, 8.3], "450 to 500": [6.5, 0.225, 4.2, 0.27, 10.7], "500 to 550": [6.0, 0.217, 3.4, 0.25, 9.6], "550 to 600": [4.5, 0.214, 2.3, 0.22, 8.1], "600 to 650": [4.4, 0.217, 2.1, 0.19, 8.3], "650 to 700": [4.5, 0.201, 1.7, 0.18, 5.6], "700 to 750": [4.1, 0.158, 1.1, 0.15, 4.7], "750 to 800": [3.4, 0.098, 0.5, 0.1, 2.9], "800 to 850": [2.5, 0.076, 0.3, 0.07, 3.0], "850 to 900": [1.3, 0.047, 0.1, 0.04, 1.9], "900 to 950": [0.5, 0.042, 0.0, 0.03, 1.0], "950 to 1000": [0.2, 0.007, 0.0, 0.02, 0.5]}}, "dielectric_response": {"method": "Perturbation theory in r²SCAN+rVV10 by our DFT code, on a shifted 2×2×2 mesh, with the ions' part from the harmonic modes at Γ. One soft mode can dominate that part in a cell, so these are medians over every cell.", "known_error": "These weren't themselves checked against measurements. In 356 oxide cells both constants were a median 2% above those of a method in VASP, whose static constant erred by about 25% against measured oxides. That one was 1.6 to 1.8 times too high for five of nine films with much La or Zr, and only 0.4 to 0.6 of the four highest measured constants, those of Nb₂O₅, SrTa₂O₆, LaLuO₃ and a bismuth borate.", "electronic_dielectric_constant": 4.13, "static_dielectric_constant": 14.2, "mean_born_charges_e": {"Ge": 3.65, "O": -2.02, "Sn": 4.14}}, "run_times": ["r²SCAN+rVV10 relaxation, perturbation theory with a field and Allen–Feldman sums in our DFT code, 6 runs (99 to 102 atoms): 572 to 844 s each on 16 vCPUs (AMD EPYC)."]}